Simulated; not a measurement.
{"formula": "Nb8Fe2PdSb4", "space_group": "I-42m", "property": "plasma frequency and Fermi velocity", "method": {"name": "r²SCAN", "program": "The DFT code and BoltzTraP2 26.3.1", "known_error": "In our tests on 28 metals, its plasma frequencies missed the measured ones by 13% in the median and were mostly too high, most of all in the magnets Fe and FeSn, at 1.7 and 2.6 times the measured."}, "notes": ["BoltzTraP2 interpolated the bands from 350 irreducible k-points. The sums over the Fermi surface are at 300 K, without spin–orbit coupling. The plasma frequency is Drude's, unscreened. All electrons are taken to have one mean free path λ, which isn't calculated. Correlations that make electrons heavier are left out.", "These are the figures of the magnetic order that is given, and can change much with that order.", "The remaining notes are on the crystal's structure and ground state.", "r²SCAN puts the magnetic metals Cr, Fe and Co too low in energy beside many of their compounds, so one that has been made can seem unstable, most of all where that element is among its competing phases.", "r²SCAN can give a metal moments that are too large, or that the real one lacks, and can choose the wrong order."], "caution": "The crystal's structure or ground state is in some doubt; see the notes after the results.", "structure": {"cell": {"a": 10.552, "c": 4.961}, "sites": [["Nb", "16j", 0.0819, 0.2944, 0.2432], ["Fe", "4c", 0, 0.5, 0], ["Pd", "2a", 0, 0, 0], ["Sb", "8i", 0.1508, 0.1508, 0.7255]], "relaxed_in": "r²SCAN", "starting_structure": "a calculated one from the Alexandria database"}, "values": {"plasma_frequency_eV": 1.53, "rms_fermi_velocity_1e5_m_per_s": 2.03, "resistivity_times_mean_free_path_1e-16_ohm_m2": 46.2, "lowest_plasma_frequency_eV": 1.29, "highest_plasma_frequency_eV": 1.93, "resistivity_times_mean_free_path_along_best_axis_1e-16_ohm_m2": 33.0, "resistivity_times_mean_free_path_along_worst_axis_1e-16_ohm_m2": 57.7}, "ground_state": {"method": "r²SCAN", "program": "dft", "energy_above_hull_meV_per_atom": 56, "magnetic_order": "antiferromagnetic"}, "notes_on_the_results": {"notes": ["The plasma frequency is 1.29 eV in the ab plane and 1.93 along c, with a root mean square of 1.53. On their own k-mesh, these sums have 0.40 states per eV and atom at the Fermi level.", "The resistivity times λ is 57.7 × 10⁻¹⁶ Ω m² in the ab plane and 33.0 along c, with a harmonic mean of 46.2.", "The remaining notes are on the crystal's structure and ground state.", "Against the structure on which the magnetic orders were first compared, the lowest one's relaxation strains the crystal by up to 1.4%."]}, "run_times": {"this_property": ["r²SCAN single point with band energies, 5 runs (15 atoms, 320 k-points, spin-polarised): from 29 s (bands at 59 k-points) to 4.2 min (bands at 176 k-points) on 16 vCPUs, summing to 13 min.", "BoltzTraP2, band interpolation and Boltzmann transport, 3 runs (15 atoms, 14 bands): from 4 s (350 irreducible k-points) to 5 s (176 irreducible k-points) on 4 vCPUs (AMD EPYC), summing to 14 s.", "Together these used 3.6 vCPU-hours."]}}